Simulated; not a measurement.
{"formula": "FeRuRhSn", "space_group": "F-43m", "property": "plasma frequency and Fermi velocity", "method": {"name": "r²SCAN", "program": "The DFT code and BoltzTraP2 26.3.1", "known_error": "In our tests on 28 metals, its plasma frequencies missed the measured ones by 13% in the median and were mostly too high, most of all in the magnets Fe and FeSn, at 1.7 and 2.6 times the measured."}, "notes": ["BoltzTraP2 interpolated the bands from 120 irreducible k-points. The sums over the Fermi surface are at 300 K, without spin–orbit coupling. The plasma frequency is Drude's, unscreened. All electrons are taken to have one mean free path λ, which isn't calculated. Correlations that make electrons heavier are left out.", "These are the figures of the magnetic order that is given, and can change much with that order.", "The remaining notes are on the crystal's structure and ground state.", "The magnetic orders were compared without spin–orbit coupling, which is strong on Ru, and can change which is lowest.", "r²SCAN can give a metal moments that are too large, or that the real one lacks, and can choose the wrong order."], "values": {"plasma_frequency_eV": 4.08, "rms_fermi_velocity_1e5_m_per_s": 4.28, "resistivity_times_mean_free_path_1e-16_ohm_m2": 18.5, "spin_polarisation_of_current_percent": 85}, "structure": {"cell": {"a": 6.202}, "sites": [["Fe", "4a", 0, 0, 0], ["Ru", "4c", 0.25, 0.25, 0.25], ["Rh", "4d", 0.75, 0.75, 0.75], ["Sn", "4b", 0.5, 0.5, 0.5]], "relaxed_in": "r²SCAN", "starting_structure": "a calculated one from the Alexandria database"}, "ground_state": {"method": "r²SCAN", "program": "dft", "energy_above_hull_meV_per_atom": 0, "magnetic_order": "ferromagnetic"}, "notes_on_the_results": {"notes": ["The mean plasma frequency is 3.92 eV for the majority spin and 1.12 eV for the minority spin, which add in squares. In these sums the two spins have 0.16 and 0.36 states per eV and atom, with root-mean-square velocities of 7.34 and 1.42 × 10⁵ m/s. With one relaxation time, the current's spin polarisation is 85%, in favour of the majority spin."]}, "run_times": {"this_property": ["r²SCAN single point with band energies, 3 runs (4 atoms, 15×15×15 k-mesh, spin-polarised): from 15 s (bands at 120 k-points) to 35 s (bands at 56 k-points) on 4 vCPUs, summing to 75 s.", "BoltzTraP2, band interpolation and Boltzmann transport, 2 runs (4 atoms, 9 bands): 20 s (120 irreducible k-points) and 22 s (56 irreducible k-points) on 4 vCPUs (AMD EPYC).", "Together these used 7.8 vCPU-minutes."]}}